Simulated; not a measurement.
{"formula": "La2Co2O3Se2", "space_group": "I4/mmm", "property": "effective masses", "method": {"name": "r²SCAN without spin–orbit coupling or phonons, as the bare bands' conductivity masses, averaged over each edge's carriers at 300 K", "program": "The DFT code and BoltzTraP2 26.3.1", "known_error": "We have no test on magnets or on bands as narrow as its electrons' and holes', whose masses depend strongly on the functional, and whose real carriers often hop as small polarons."}, "notes": ["A carrier's mass is the harmonic mean over directions.", "The distance to the next band is the least at one k-point, among the states within 0.1 eV of the edge.", "The moments are held in their order, which a real crystal may have lost at 300 K. Another order, even of nearly the same energy, can halve or double a heavy mass.", "Values are capped at 50 mₑ. A heavier mass is only rough, and the interpolation's noise can make it far too light.", "The magnetic cell is 4 times as large as the crystal's primitive cell. That folds the bands, so the next band can be the same one, brought from another wavevector.", "The remaining notes are on the crystal's structure and ground state.", "r²SCAN can choose the wrong magnetic order, or give one to a crystal that really has none.", "r²SCAN puts the magnetic metals Cr, Fe and Co too low in energy beside many of their compounds, so this crystal's energy above the hull may be too high."], "caution": "Some of these results are doubtful; see the notes after them.", "values": {"electron_mass_mₑ": 8.5, "electron_masses_by_direction_mₑ": {"in the ab plane": 5.7, "along c": "over 50"}, "electron_density_of_states_mass_mₑ": 7.4, "effective_density_of_conduction_states_at_300_K_per_cm3": 5e+20, "distance_to_the_next_conduction_band_of_its_spin_eV": 0.14, "hole_mass_mₑ": 19, "hole_masses_by_direction_mₑ": {"in the ab plane": 13, "along c": "over 50"}, "hole_density_of_states_mass_mₑ": 15, "effective_density_of_valence_states_at_300_K_per_cm3": 1.4e+21, "distance_to_the_next_valence_band_of_its_spin_eV": 0.25}, "structure": {"cell": {"a": 4.062, "c": 18.537}, "sites": [["La", "4e", 0, 0, 0.1834], ["Co", "4c", 0, 0.5, 0], ["O", "2a", 0, 0, 0], ["O", "4d", 0, 0.5, 0.25], ["Se", "4e", 0, 0, 0.4063]], "relaxed_in": "r²SCAN", "starting_structure": "a measured one from the Crystallography Open Database"}, "ground_state": {"method": "r²SCAN", "program": "dft", "energy_above_hull_meV_per_atom": 33, "magnetic_order": "antiferromagnetic"}, "notes_on_the_results": {"notes": ["Electrons: 5.69 mₑ in the ab plane and 1800 along c, with a harmonic mean of 8.52. Their density-of-states mass, with all bands and valleys, is 7.39 mₑ. At the edge's own wavevector, the next band of its spin lies 0.37 eV higher. Among the states within 0.1 eV of the edge, that vertical distance falls to about 0.14 eV.", "Holes: 12.8 mₑ in the ab plane and 6900 along c, with a harmonic mean of 19.1. Their density-of-states mass, with all bands and valleys, is 14.8 mₑ. At the edge's own wavevector, the next band of its spin lies 0.35 eV lower. Among the states within 0.1 eV of the edge, that vertical distance falls to about 0.25 eV.", "The gap of these bands, 0.93 eV, is well under HSE06's, 2.55, but HSE06 can overstate the gaps of such compounds, so either may be the nearer.", "The remaining notes are on the crystal's structure and ground state.", "In its magnetic order, a distortion shifts atoms by up to 0.02 Å, which is averaged out in the structure that is given.", "Without a U, the gap in r²SCAN of a compound with moments on an open d shell can be several times too narrow."]}, "run_times": {"this_property": ["r²SCAN single point with band energies, 7 runs (36 atoms, 75 k-points, spin-polarised): from 79 s (bands at 2 k-points) to 3.6 min (bands at 160 k-points) on 16 vCPUs (AMD EPYC), summing to 20 min.", "BoltzTraP2, band interpolation and Boltzmann transport (36 atoms, 18 bands, 206 irreducible k-points): 4 s on 4 vCPUs (AMD EPYC).", "Together these used 5.3 vCPU-hours."]}}